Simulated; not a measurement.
{"formula": "Sr2MnAlO6", "space_group": "Fm-3m", "property": "magnetic ground state among collinear orders", "method": {"name": "r²SCAN+U (U = 1.7 eV on Mn)", "program": "dft", "known_error": "On oxides and halides with a U in our tests, it told rightly whether a magnet has a net moment or is an antiferromagnet in 158 of 184, missed measured ordered moments by 0.3 μB on average, and gave an order to 10 of 11 that really have none. Its competing phases and elements may have used any of our builds. Put on one zero, their energies agreed within 0.13 meV per atom in nine of ten, but about one magnetic run in fifty ended in another state."}, "notes": ["The moments are spins alone, and a site's is that within a sphere whose radius is about 0.4 of its atom's shortest bond."], "caution": "Some of these results are doubtful; see the notes after them.", "values": {"magnetic_order": "ferromagnetic", "kind_of_order_is_decided_in_this_method": true, "net_moment_μB_per_formula_unit": 4.0, "magnetisation_T": 0.42, "site_moments_μB": {"Mn": 2.48, "O": 0.18}, "spin_polarisation_at_fermi_level_percent": -95, "whole_band_gap_of_the_insulating_spin_eV": 2.04, "list_of_orders": [{"order": "parallel spins", "energy_meV_per_magnetic_atom": 0}, {"order": "spins opposed in 1/4 of the Mn–Mn pairs at 5.37 Å", "energy_meV_per_magnetic_atom": 20}, {"order": "spins opposed in 2/3 of the Mn–Mn pairs at 5.37 Å", "energy_meV_per_magnetic_atom": 38}, {"order": "spins opposed in half of the Mn–Mn pairs at 5.37 Å", "energy_meV_per_magnetic_atom": 39}]}, "structure": {"cell": {"a": 7.601}, "sites": [["Sr", "8c", 0.25, 0.25, 0.25], ["Mn", "4a", 0, 0, 0], ["Al", "4b", 0.5, 0.5, 0.5], ["O", "24e", 0.2496, 0, 0]], "relaxed_in": "r²SCAN+U (U = 1.7 eV on Mn)", "starting_structure": "a calculated one from the Alexandria database"}, "ground_state": {"method": "r²SCAN+U", "program": "dft", "energy_above_hull_meV_per_atom": 43}, "notes_on_the_results": {"notes": ["By their coarse meshes of k-points, the list's energies can be several meV off.", "The polarisation is averaged over about 0.1 eV, and is negative since it favours the minority spin.", "This is the lowest state found from 12 collinear starts. The list's distances and energies, per Mn, are from rougher runs with fewer k-points, on the structure relaxed from parallel spins. With the full k-points, and relaxed only where that promised a gain, the best other state of short period (spins opposed in 2/3 of the pairs at 5.37 Å) lies 38 meV per Mn higher. An order that turns over less often, as with two layers up and two down, or unevenly, as with one spin in four, lies closer to parallel spins, at +18.7 meV per Mn with the full k-points, but isn't counted as the best other state. The list leaves out the state without moments, which lies at +2268.", "The Mn ions lie on a symmetry axis and, by a rough count from the net moment, may have their d level partly filled. Uniform strains that split it led to no clearly lower state, but no run started from a Jahn–Teller distortion that alternates from ion to ion. So r²SCAN+U could have missed a gap that needs such a distortion, or an order of the orbitals or charges.", "The electrons with a U may settle in several states, and this is the lowest that a search found in this cell.", "It is a half-metal, with its gap in the majority spin.", "The crystal comes out as a metal with its U, which suits insulators: a U favours moments, and an order of charges or orbitals that would open a gap can be missed."]}}